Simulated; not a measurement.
{"formula": "SrPuN2", "space_group": "R-3m", "property": "electric field gradients and quadrupole couplings", "method": {"name": "r²SCAN", "program": "dft", "known_error": "In our tests on 74 crystals, none a known magnet or with a U, 83 quadrupole couplings lay typically 10% from the measured ones, but small ones can be far off, and in four salts with nearly degenerate d orbitals Fe's Mössbauer splittings were mostly 1.6 to 3 times too large."}, "notes": ["The gradients are for atoms at rest. Vzz is the tensor's principal value of largest size. A coupling is the size of eQVzz/h, for the isotope's tabulated quadrupole moment Q (Stone, IAEA, INDC(NDS)-0833, 2021).", "Spin–orbit coupling is left out, which can move the gradients at and beside Pu. In our tests it moved some heavy elements' by next to nothing, and Bi's in Bi₂Se₃ by over half.", "The gradients are those of the magnetic state, whose order, uneven filling of the orbitals or slight distortion can give a site a gradient or an asymmetry that the structure's symmetry forbids. Where it makes a site's atoms differ, the largest is given. An NQR line leaves out the hyperfine field of that order, which would split it.", "The remaining notes are on the crystal's structure and ground state.", "A partly filled 5f shell has several states in r²SCAN, and a calculation can end in one that is up to 0.1 eV per atom above the lowest, with another gap and another ranking of the magnetic orders.", "r²SCAN puts the filled 5f levels of plutonium too high and the empty ones too low, so the real gap may be much wider than r²SCAN's.", "With spin–orbit coupling a gap in r²SCAN is usually too narrow, so it needn't be nearer the real one than the gap without.", "r²SCAN can choose the wrong magnetic order, or give one to a crystal that really has none."], "caution": "The crystal's structure or ground state is in some doubt; see the notes after the results.", "values": {"sites": {"Sr": {"Vzz_1e21_V_per_m2": -7.03, "asymmetry": 0.0, "isotope": "87Sr", "quadrupole_coupling_size_MHz": 51.8, "highest_NQR_line_MHz": 8.64}, "Pu": {"Vzz_1e21_V_per_m2": null}, "N": {"Vzz_1e21_V_per_m2": 1.22, "asymmetry": 0.0, "Vzz_axis": "along c", "isotope": "14N", "quadrupole_coupling_size_MHz": 0.601, "highest_NQR_line_MHz": 0.451}}}, "structure": {"cell": {"a": 3.592, "c": 17.732}, "sites": [["Sr", "3a", 0, 0, 0], ["Pu", "3b", 0, 0, 0.5], ["N", "6c", 0, 0, 0.2336]], "relaxed_in": "r²SCAN", "starting_structure": "a calculated one from the Alexandria database"}, "ground_state": {"method": "r²SCAN", "program": "dft", "energy_above_hull_meV_per_atom": 0, "magnetic_order": "ferromagnetic"}, "notes_on_the_results": {"notes": ["In 10²¹ V/m², Vzz comes out as +45.8 (asymmetry 0.00) at Pu. That isn't given as a value, since the f shell may be partly filled, and this calculation can't be relied on for which of its orbitals are filled.", "By Löwdin's projections, N's p orbital along the axis of Vzz holds 1.32 electrons, and the two across it 1.36 each on average. These counts move charge from anions to cations, so they compare only between sites with like neighbours, and to about 0.03 electron. In our tests an imbalance of under 0.2 electron followed the gradient poorly.", "The remaining notes are on the crystal's structure and ground state.", "The ground state's moments on plutonium are the spins alone, without the orbital moments that spin–orbit coupling brings. The real moments on plutonium, and their order, may be quite different, or they may vanish.", "The gap depends on the magnetic order: on the k-points of the final runs in r²SCAN, an order with opposed spins at +5.5 meV per Pu has a gap about 0.4 eV wider than the given order's."]}, "run_times": {"this_property": ["r²SCAN single point with electric field gradients (4 atoms, 784 k-points, spin-polarised): 43 s on 4 vCPUs (Intel Xeon).", "r²SCAN single point (4 atoms, 784 k-points, spin-polarised): 49 s on 4 vCPUs (Intel Xeon).", "Together these used 6.1 vCPU-minutes."]}}